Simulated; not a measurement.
{"series": "A molecule breaks one of a surface atom's bonds (the etchant: HCl; the proton's relay: none; the surface: Si(110), with one H on each top Si atom; the site: 1; the atom's end groups: F₂; the atom's bonds to the solid: 2; the earlier steps: 1 × HF; the kind of bond: one to the solid)", "what_changes": "the bond", "about": "These values are gathered from the members' own records, and the series may have further members that aren't given here. A pair of members is compared in the methods that have both. The methods disagree on it if two put it in opposite orders, each by more than any stated margin, and it's otherwise too close to tell if one is within that margin. Signs are counted likewise. A percentage is null where the mean size is within the margin. Agreement between methods doesn't show that they're right.", "quantities": [{"quantity": "the barrier from the lowest earlier minimum on the surface to the saddle, in eV", "methods_and_checks": ["Plane-wave PAW DFT on slabs in VASP 6.6.1, with no zero-point terms. A learned potential proposed the structures, r²SCAN+rVV10 converged them, and any other method is a single point on those. Where 17 saddles from the same search were set against experiments, mostly for small molecules on silicon and metals, r²SCAN+rVV10's energy from the gas was off by 0.38 eV on average (70% of their mean size), and too low in 16. Against seven measured activation energies of eliminations from silanes, halodisilanes and germanes in the gas, r²SCAN+rVV10 with zero-point terms was off by 0.18 eV on average (8%), and missed our mark on the changes between like reactions (0.28 eV off, or about 100% of their mean size). On those molecules ωB97M-V (7%) and CCSD(T) (5%) met our marks. The highest step of one atom's removal didn't predict the measured activation energies of eight whole etches of Si and SiO₂, and missed our mark. Three of those, all by halogens or their atoms, had a stage for which no path to a stable product was found, and the other five were off by 0.8 eV on average (about 80%). These checks, and any counts of repeated searches, are from calculations in our DFT code, another code. The quickest 26 of 28 steps that were searched afresh in both codes had the same sort of outcome, though in one a search found only a part of the path. Their r²SCAN+rVV10 barriers and other energies differed by a mean 0.018 eV (under 2%), and by at most 0.05 eV but for two reaction energies (0.13 and 0.28 eV), whose searches probably found different products. The other 2 weren't compared. RPBE has no dispersion term, so can put a state that dispersion binds, as it does a large adsorbed molecule, far too high. The methods' agreement is therefore also counted without it. A value “on a cluster” is a hybrid's on the slab, corrected to the named method on a cluster that is cut from it, and so isn't independent of that hybrid's."], "members": [{"member": "to *Si (a back bond)", "note": "Earlier steps pressed their atoms into a tight place, and the value includes the relief of any strain there.", "r²SCAN+rVV10": 1.86, "CCSD(T) on a cluster": 2.18, "HSE06-D3(BJ)": 1.89, "rev-vdW-DF2": 1.76, "RPBE": 2.08, "ωB97M-V on a cluster": 2.09}, {"member": "to *SiH (a chain bond)", "note": "Earlier steps pressed their atoms into a tight place, and the value includes the relief of any strain there.", "r²SCAN+rVV10": 1.24, "CCSD(T) on a cluster": 1.69, "HSE06-D3(BJ)": 1.44, "rev-vdW-DF2": 1.21, "RPBE": 1.49, "ωB97M-V on a cluster": 1.61}], "agreement": {"margin": 0.03, "all methods but CCSD(T) on a cluster and RPBE and ωB97M-V on a cluster": {"on_each_member's_sign": {"agree": 2, "disagree": 0}, "on_each_pair's_order": {"agree": 1, "disagree": 0}}, "all methods": {"on_each_member's_sign": {"agree": 2, "disagree": 0}, "on_each_pair's_order": {"agree": 1, "disagree": 0}}, "HSE06-D3(BJ) against r²SCAN+rVV10": {"on_each_member's_sign": {"agree": 2, "disagree": 0}, "on_each_pair's_order": {"agree": 1, "disagree": 0}, "mean_difference": 0.115, "mean_absolute_difference_as_percent_of_the_mean_size": 7.4, "mean_absolute_difference_in_changes_between_members_as_percent_of_their_mean_size": 27.4}, "rev-vdW-DF2 against r²SCAN+rVV10": {"on_each_member's_sign": {"agree": 2, "disagree": 0}, "on_each_pair's_order": {"agree": 1, "disagree": 0}, "mean_difference": -0.065, "mean_absolute_difference_as_percent_of_the_mean_size": 4.2, "mean_absolute_difference_in_changes_between_members_as_percent_of_their_mean_size": 11.3}, "CCSD(T) on a cluster against r²SCAN+rVV10": {"on_each_member's_sign": {"agree": 2, "disagree": 0}, "on_each_pair's_order": {"agree": 1, "disagree": 0}, "mean_difference": 0.385, "mean_absolute_difference_as_percent_of_the_mean_size": 24.8, "mean_absolute_difference_in_changes_between_members_as_percent_of_their_mean_size": 21.0}, "RPBE against r²SCAN+rVV10": {"on_each_member's_sign": {"agree": 2, "disagree": 0}, "on_each_pair's_order": {"agree": 1, "disagree": 0}, "mean_difference": 0.235, "mean_absolute_difference_as_percent_of_the_mean_size": 15.2, "mean_absolute_difference_in_changes_between_members_as_percent_of_their_mean_size": 4.8}, "ωB97M-V on a cluster against r²SCAN+rVV10": {"on_each_member's_sign": {"agree": 2, "disagree": 0}, "on_each_pair's_order": {"agree": 1, "disagree": 0}, "mean_difference": 0.3, "mean_absolute_difference_as_percent_of_the_mean_size": 19.4, "mean_absolute_difference_in_changes_between_members_as_percent_of_their_mean_size": 22.6}}}, {"quantity": "the largest rise on the whole way from the reactants to the products, any desorption included, in eV", "methods_and_checks": ["Plane-wave PAW DFT on slabs in VASP 6.6.1, with no zero-point terms. A learned potential proposed the structures, r²SCAN+rVV10 converged them, and any other method is a single point on those. Where 17 saddles from the same search were set against experiments, mostly for small molecules on silicon and metals, r²SCAN+rVV10's energy from the gas was off by 0.38 eV on average (70% of their mean size), and too low in 16. Against seven measured activation energies of eliminations from silanes, halodisilanes and germanes in the gas, r²SCAN+rVV10 with zero-point terms was off by 0.18 eV on average (8%), and missed our mark on the changes between like reactions (0.28 eV off, or about 100% of their mean size). On those molecules ωB97M-V (7%) and CCSD(T) (5%) met our marks. The highest step of one atom's removal didn't predict the measured activation energies of eight whole etches of Si and SiO₂, and missed our mark. Three of those, all by halogens or their atoms, had a stage for which no path to a stable product was found, and the other five were off by 0.8 eV on average (about 80%). These checks, and any counts of repeated searches, are from calculations in our DFT code, another code. The quickest 26 of 28 steps that were searched afresh in both codes had the same sort of outcome, though in one a search found only a part of the path. Their r²SCAN+rVV10 barriers and other energies differed by a mean 0.018 eV (under 2%), and by at most 0.05 eV but for two reaction energies (0.13 and 0.28 eV), whose searches probably found different products. The other 2 weren't compared. RPBE has no dispersion term, so can put a state that dispersion binds, as it does a large adsorbed molecule, far too high. The methods' agreement is therefore also counted without it. A value “on a cluster” is a hybrid's on the slab, corrected to the named method on a cluster that is cut from it, and so isn't independent of that hybrid's."], "members": [{"member": "to *Si (a back bond)", "note": "Earlier steps pressed their atoms into a tight place, and the value includes the relief of any strain there.", "r²SCAN+rVV10": 1.86, "CCSD(T) on a cluster": 2.18, "HSE06-D3(BJ)": 1.89, "rev-vdW-DF2": 1.76, "RPBE": 2.08, "ωB97M-V on a cluster": 2.09}, {"member": "to *SiH (a chain bond)", "note": "Earlier steps pressed their atoms into a tight place, and the value includes the relief of any strain there.", "r²SCAN+rVV10": 1.24, "CCSD(T) on a cluster": 1.69, "HSE06-D3(BJ)": 1.44, "rev-vdW-DF2": 1.21, "RPBE": 1.49, "ωB97M-V on a cluster": 1.61}], "agreement": {"margin": 0.03, "all methods but CCSD(T) on a cluster and RPBE and ωB97M-V on a cluster": {"on_each_member's_sign": {"agree": 2, "disagree": 0}, "on_each_pair's_order": {"agree": 1, "disagree": 0}}, "all methods": {"on_each_member's_sign": {"agree": 2, "disagree": 0}, "on_each_pair's_order": {"agree": 1, "disagree": 0}}, "HSE06-D3(BJ) against r²SCAN+rVV10": {"on_each_member's_sign": {"agree": 2, "disagree": 0}, "on_each_pair's_order": {"agree": 1, "disagree": 0}, "mean_difference": 0.115, "mean_absolute_difference_as_percent_of_the_mean_size": 7.4, "mean_absolute_difference_in_changes_between_members_as_percent_of_their_mean_size": 27.4}, "rev-vdW-DF2 against r²SCAN+rVV10": {"on_each_member's_sign": {"agree": 2, "disagree": 0}, "on_each_pair's_order": {"agree": 1, "disagree": 0}, "mean_difference": -0.065, "mean_absolute_difference_as_percent_of_the_mean_size": 4.2, "mean_absolute_difference_in_changes_between_members_as_percent_of_their_mean_size": 11.3}, "CCSD(T) on a cluster against r²SCAN+rVV10": {"on_each_member's_sign": {"agree": 2, "disagree": 0}, "on_each_pair's_order": {"agree": 1, "disagree": 0}, "mean_difference": 0.385, "mean_absolute_difference_as_percent_of_the_mean_size": 24.8, "mean_absolute_difference_in_changes_between_members_as_percent_of_their_mean_size": 21.0}, "RPBE against r²SCAN+rVV10": {"on_each_member's_sign": {"agree": 2, "disagree": 0}, "on_each_pair's_order": {"agree": 1, "disagree": 0}, "mean_difference": 0.235, "mean_absolute_difference_as_percent_of_the_mean_size": 15.2, "mean_absolute_difference_in_changes_between_members_as_percent_of_their_mean_size": 4.8}, "ωB97M-V on a cluster against r²SCAN+rVV10": {"on_each_member's_sign": {"agree": 2, "disagree": 0}, "on_each_pair's_order": {"agree": 1, "disagree": 0}, "mean_difference": 0.3, "mean_absolute_difference_as_percent_of_the_mean_size": 19.4, "mean_absolute_difference_in_changes_between_members_as_percent_of_their_mean_size": 22.6}}}, {"quantity": "the saddle's energy from the gas, in eV", "methods_and_checks": ["Plane-wave PAW DFT on slabs in VASP 6.6.1, with no zero-point terms. A learned potential proposed the structures, r²SCAN+rVV10 converged them, and any other method is a single point on those. Where 17 saddles from the same search were set against experiments, mostly for small molecules on silicon and metals, r²SCAN+rVV10's energy from the gas was off by 0.38 eV on average (70% of their mean size), and too low in 16. Against seven measured activation energies of eliminations from silanes, halodisilanes and germanes in the gas, r²SCAN+rVV10 with zero-point terms was off by 0.18 eV on average (8%), and missed our mark on the changes between like reactions (0.28 eV off, or about 100% of their mean size). On those molecules ωB97M-V (7%) and CCSD(T) (5%) met our marks. The highest step of one atom's removal didn't predict the measured activation energies of eight whole etches of Si and SiO₂, and missed our mark. Three of those, all by halogens or their atoms, had a stage for which no path to a stable product was found, and the other five were off by 0.8 eV on average (about 80%). These checks, and any counts of repeated searches, are from calculations in our DFT code, another code. The quickest 26 of 28 steps that were searched afresh in both codes had the same sort of outcome, though in one a search found only a part of the path. Their r²SCAN+rVV10 barriers and other energies differed by a mean 0.018 eV (under 2%), and by at most 0.05 eV but for two reaction energies (0.13 and 0.28 eV), whose searches probably found different products. The other 2 weren't compared. RPBE has no dispersion term, so can put a state that dispersion binds, as it does a large adsorbed molecule, far too high. The methods' agreement is therefore also counted without it. A value “on a cluster” is a hybrid's on the slab, corrected to the named method on a cluster that is cut from it, and so isn't independent of that hybrid's."], "members": [{"member": "to *Si (a back bond)", "note": "Earlier steps pressed their atoms into a tight place, and the value includes the relief of any strain there.", "r²SCAN+rVV10": 1.62, "CCSD(T) on a cluster": 1.97, "HSE06-D3(BJ)": 1.65, "rev-vdW-DF2": 1.53, "RPBE": 2.1, "ωB97M-V on a cluster": 1.87}, {"member": "to *SiH (a chain bond)", "note": "Earlier steps pressed their atoms into a tight place, and the value includes the relief of any strain there.", "r²SCAN+rVV10": 1.04, "CCSD(T) on a cluster": 1.49, "HSE06-D3(BJ)": 1.21, "rev-vdW-DF2": 1.01, "RPBE": 1.47, "ωB97M-V on a cluster": 1.41}], "agreement": {"margin": 0.03, "all methods but CCSD(T) on a cluster and RPBE and ωB97M-V on a cluster": {"on_each_member's_sign": {"agree": 2, "disagree": 0}, "on_each_pair's_order": {"agree": 1, "disagree": 0}}, "all methods": {"on_each_member's_sign": {"agree": 2, "disagree": 0}, "on_each_pair's_order": {"agree": 1, "disagree": 0}}, "HSE06-D3(BJ) against r²SCAN+rVV10": {"on_each_member's_sign": {"agree": 2, "disagree": 0}, "on_each_pair's_order": {"agree": 1, "disagree": 0}, "mean_difference": 0.1, "mean_absolute_difference_as_percent_of_the_mean_size": 7.5, "mean_absolute_difference_in_changes_between_members_as_percent_of_their_mean_size": 24.1}, "rev-vdW-DF2 against r²SCAN+rVV10": {"on_each_member's_sign": {"agree": 2, "disagree": 0}, "on_each_pair's_order": {"agree": 1, "disagree": 0}, "mean_difference": -0.06, "mean_absolute_difference_as_percent_of_the_mean_size": 4.5, "mean_absolute_difference_in_changes_between_members_as_percent_of_their_mean_size": 10.3}, "CCSD(T) on a cluster against r²SCAN+rVV10": {"on_each_member's_sign": {"agree": 2, "disagree": 0}, "on_each_pair's_order": {"agree": 1, "disagree": 0}, "mean_difference": 0.4, "mean_absolute_difference_as_percent_of_the_mean_size": 30.1, "mean_absolute_difference_in_changes_between_members_as_percent_of_their_mean_size": 17.2}, "RPBE against r²SCAN+rVV10": {"on_each_member's_sign": {"agree": 2, "disagree": 0}, "on_each_pair's_order": {"agree": 1, "disagree": 0}, "mean_difference": 0.455, "mean_absolute_difference_as_percent_of_the_mean_size": 34.2, "mean_absolute_difference_in_changes_between_members_as_percent_of_their_mean_size": 8.6}, "ωB97M-V on a cluster against r²SCAN+rVV10": {"on_each_member's_sign": {"agree": 2, "disagree": 0}, "on_each_pair's_order": {"agree": 1, "disagree": 0}, "mean_difference": 0.31, "mean_absolute_difference_as_percent_of_the_mean_size": 23.3, "mean_absolute_difference_in_changes_between_members_as_percent_of_their_mean_size": 20.7}}}, {"quantity": "the adsorption energy, in eV", "methods_and_checks": ["Plane-wave PAW DFT on slabs in VASP 6.6.1, with no zero-point terms. A learned potential proposed the structures, r²SCAN+rVV10 converged them, and any other method is a single point on those. Where 17 saddles from the same search were set against experiments, mostly for small molecules on silicon and metals, r²SCAN+rVV10's energy from the gas was off by 0.38 eV on average (70% of their mean size), and too low in 16. Against seven measured activation energies of eliminations from silanes, halodisilanes and germanes in the gas, r²SCAN+rVV10 with zero-point terms was off by 0.18 eV on average (8%), and missed our mark on the changes between like reactions (0.28 eV off, or about 100% of their mean size). On those molecules ωB97M-V (7%) and CCSD(T) (5%) met our marks. The highest step of one atom's removal didn't predict the measured activation energies of eight whole etches of Si and SiO₂, and missed our mark. Three of those, all by halogens or their atoms, had a stage for which no path to a stable product was found, and the other five were off by 0.8 eV on average (about 80%). These checks, and any counts of repeated searches, are from calculations in our DFT code, another code. The quickest 26 of 28 steps that were searched afresh in both codes had the same sort of outcome, though in one a search found only a part of the path. Their r²SCAN+rVV10 barriers and other energies differed by a mean 0.018 eV (under 2%), and by at most 0.05 eV but for two reaction energies (0.13 and 0.28 eV), whose searches probably found different products. The other 2 weren't compared. RPBE has no dispersion term, so can put a state that dispersion binds, as it does a large adsorbed molecule, far too high. The methods' agreement is therefore also counted without it. A value “on a cluster” is a hybrid's on the slab, corrected to the named method on a cluster that is cut from it, and so isn't independent of that hybrid's."], "members": [{"member": "to *Si (a back bond)", "note": "Earlier steps pressed their atoms into a tight place, and the value includes the relief of any strain there.", "r²SCAN+rVV10": -0.24, "CCSD(T) on a cluster": -0.21, "HSE06-D3(BJ)": -0.24, "rev-vdW-DF2": -0.23, "RPBE": 0.01, "ωB97M-V on a cluster": -0.22}, {"member": "to *SiH (a chain bond)", "note": "Earlier steps pressed their atoms into a tight place, and the value includes the relief of any strain there.", "r²SCAN+rVV10": -0.21, "CCSD(T) on a cluster": -0.19, "HSE06-D3(BJ)": -0.22, "rev-vdW-DF2": -0.2, "RPBE": -0.02, "ωB97M-V on a cluster": -0.19}], "agreement": {"margin": 0.03, "all methods but CCSD(T) on a cluster and RPBE and ωB97M-V on a cluster": {"on_each_member's_sign": {"agree": 2, "disagree": 0}, "on_each_pair's_order": {"agree": 0, "disagree": 0, "too_close_to_tell": 1}}, "all methods": {"on_each_member's_sign": {"agree": 0, "disagree": 0, "too_close_to_tell": 2}, "on_each_pair's_order": {"agree": 0, "disagree": 0, "too_close_to_tell": 1}}, "HSE06-D3(BJ) against r²SCAN+rVV10": {"on_each_member's_sign": {"agree": 2, "disagree": 0}, "on_each_pair's_order": {"agree": 0, "disagree": 0, "too_close_to_tell": 1}, "mean_difference": -0.005, "mean_absolute_difference_as_percent_of_the_mean_size": 2.2, "mean_absolute_difference_in_changes_between_members_as_percent_of_their_mean_size": null}, "rev-vdW-DF2 against r²SCAN+rVV10": {"on_each_member's_sign": {"agree": 2, "disagree": 0}, "on_each_pair's_order": {"agree": 0, "disagree": 0, "too_close_to_tell": 1}, "mean_difference": 0.01, "mean_absolute_difference_as_percent_of_the_mean_size": 4.4, "mean_absolute_difference_in_changes_between_members_as_percent_of_their_mean_size": null}, "CCSD(T) on a cluster against r²SCAN+rVV10": {"on_each_member's_sign": {"agree": 2, "disagree": 0}, "on_each_pair's_order": {"agree": 0, "disagree": 0, "too_close_to_tell": 1}, "mean_difference": 0.025, "mean_absolute_difference_as_percent_of_the_mean_size": 11.1, "mean_absolute_difference_in_changes_between_members_as_percent_of_their_mean_size": null}, "RPBE against r²SCAN+rVV10": {"on_each_member's_sign": {"agree": 0, "disagree": 0, "too_close_to_tell": 2}, "on_each_pair's_order": {"agree": 0, "disagree": 0, "too_close_to_tell": 1}, "mean_difference": 0.22, "mean_absolute_difference_as_percent_of_the_mean_size": 97.8, "mean_absolute_difference_in_changes_between_members_as_percent_of_their_mean_size": null}, "ωB97M-V on a cluster against r²SCAN+rVV10": {"on_each_member's_sign": {"agree": 2, "disagree": 0}, "on_each_pair's_order": {"agree": 0, "disagree": 0, "too_close_to_tell": 1}, "mean_difference": 0.02, "mean_absolute_difference_as_percent_of_the_mean_size": 8.9, "mean_absolute_difference_in_changes_between_members_as_percent_of_their_mean_size": null}}}, {"quantity": "the reaction energy, in eV", "methods_and_checks": ["Plane-wave PAW DFT on slabs in VASP 6.6.1, with no zero-point terms. A learned potential proposed the structures, r²SCAN+rVV10 converged them, and any other method is a single point on those. Where 17 saddles from the same search were set against experiments, mostly for small molecules on silicon and metals, r²SCAN+rVV10's energy from the gas was off by 0.38 eV on average (70% of their mean size), and too low in 16. Against seven measured activation energies of eliminations from silanes, halodisilanes and germanes in the gas, r²SCAN+rVV10 with zero-point terms was off by 0.18 eV on average (8%), and missed our mark on the changes between like reactions (0.28 eV off, or about 100% of their mean size). On those molecules ωB97M-V (7%) and CCSD(T) (5%) met our marks. The highest step of one atom's removal didn't predict the measured activation energies of eight whole etches of Si and SiO₂, and missed our mark. Three of those, all by halogens or their atoms, had a stage for which no path to a stable product was found, and the other five were off by 0.8 eV on average (about 80%). These checks, and any counts of repeated searches, are from calculations in our DFT code, another code. The quickest 26 of 28 steps that were searched afresh in both codes had the same sort of outcome, though in one a search found only a part of the path. Their r²SCAN+rVV10 barriers and other energies differed by a mean 0.018 eV (under 2%), and by at most 0.05 eV but for two reaction energies (0.13 and 0.28 eV), whose searches probably found different products. The other 2 weren't compared. RPBE has no dispersion term, so can put a state that dispersion binds, as it does a large adsorbed molecule, far too high. The methods' agreement is therefore also counted without it. A value “on a cluster” is a hybrid's on the slab, corrected to the named method on a cluster that is cut from it, and so isn't independent of that hybrid's."], "members": [{"member": "to *Si (a back bond)", "note": "Earlier steps pressed their atoms into a tight place, and the value includes the relief of any strain there.", "r²SCAN+rVV10": -1.49, "CCSD(T) on a cluster": -1.52, "HSE06-D3(BJ)": -1.38, "rev-vdW-DF2": -1.4, "RPBE": -1.29, "ωB97M-V on a cluster": -1.57}, {"member": "to *SiH (a chain bond)", "note": "Earlier steps pressed their atoms into a tight place, and the value includes the relief of any strain there. It's to the lowest product found. The path's own is -0.10 eV in r²SCAN+rVV10.", "r²SCAN+rVV10": -0.22, "HSE06-D3(BJ)": -0.15, "rev-vdW-DF2": -0.13, "RPBE": 0.54}], "agreement": {"margin": 0.03, "all methods but CCSD(T) on a cluster and RPBE and ωB97M-V on a cluster": {"on_each_member's_sign": {"agree": 2, "disagree": 0}, "on_each_pair's_order": {"agree": 1, "disagree": 0}}, "all methods": {"on_each_member's_sign": {"agree": 1, "disagree": 1}, "on_each_pair's_order": {"agree": 1, "disagree": 0}}, "HSE06-D3(BJ) against r²SCAN+rVV10": {"on_each_member's_sign": {"agree": 2, "disagree": 0}, "on_each_pair's_order": {"agree": 1, "disagree": 0}, "mean_difference": 0.09, "mean_absolute_difference_as_percent_of_the_mean_size": 10.5, "mean_absolute_difference_in_changes_between_members_as_percent_of_their_mean_size": 3.1}, "rev-vdW-DF2 against r²SCAN+rVV10": {"on_each_member's_sign": {"agree": 2, "disagree": 0}, "on_each_pair's_order": {"agree": 1, "disagree": 0}, "mean_difference": 0.09, "mean_absolute_difference_as_percent_of_the_mean_size": 10.5, "mean_absolute_difference_in_changes_between_members_as_percent_of_their_mean_size": 0.0}, "RPBE against r²SCAN+rVV10": {"on_each_member's_sign": {"agree": 1, "disagree": 1}, "on_each_pair's_order": {"agree": 1, "disagree": 0}, "mean_difference": 0.48, "mean_absolute_difference_as_percent_of_the_mean_size": 56.1, "mean_absolute_difference_in_changes_between_members_as_percent_of_their_mean_size": 44.1}}}]}